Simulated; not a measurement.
{"formula": "LaCuZnGa2", "space_group": "I-4m2", "property": "relaxed structure and formation energy", "method": {"name": "r²SCAN", "program": "dft", "known_error": "On alloys and other crystals with few anions or none in our tests, it missed measured formation enthalpies by 0.05 eV per atom and volumes by 1.5% on average. Its competing phases and elements may have used any of our builds. Put on one zero, their energies agreed within 0.13 meV per atom in nine of ten, but about one magnetic run in fifty ended in another state."}, "notes": ["A learned potential took the relaxation's first steps, and DFT finished it. No distortion of lower symmetry was looked for, except any that an order of spins or orbitals brings, so the crystal may be unstable against one.", "The hull is built from a list of measured and predicted phases of these elements, in the same method. Most of those were relaxed by a learned potential and then loosely by DFT, which in a few left the potential's cell as it was.", "In our tests the cohesive energies of 22 transition metals missed by 0.4 eV per atom on average, and a compound carries its elements' errors in proportion.", "The states at the Fermi level are averaged over about 0.1 eV.", "The formation energy is relative to double hcp La, fcc Cu, hcp Zn and α-Ga.", "Our list of phases has no other structure of this formula, so none was compared."], "structure": {"cell": {"a": 4.291, "c": 10.28}, "sites": [["La", "2a", 0, 0, 0], ["Cu", "2c", 0, 0.5, 0.25], ["Zn", "2d", 0, 0.5, 0.75], ["Ga", "4e", 0, 0, 0.3769]], "relaxed_in": "r²SCAN", "before_relaxation": {"source": "a calculated one from the Alexandria database", "space_group": "I-4m2", "cell": {"a": 4.345, "c": 10.265}, "sites": [["La", "2a", 0, 0, 0], ["Cu", "2c", 0, 0.5, 0.25], ["Zn", "2d", 0, 0.5, 0.75], ["Ga", "4e", 0, 0, 0.3767]]}}, "values": {"formation_energy_eV_per_atom": -0.538, "energy_above_hull_meV_per_atom": 7, "cohesive_energy_eV_per_atom": 3.53, "band_gap_eV": 0.0, "states_at_fermi_level_per_eV_per_atom": 0.36, "unenhanced_sommerfeld_coefficient_mJ_per_K2_per_mol_of_atoms": 0.85, "density_g_per_cm3": 7.15, "volume_Å3_per_atom": 18.93, "magnetic_order": "none", "dimensions_of_bonding": 3, "is_polar": false, "nearest_neighbours_Å": {"Cu–Ga": 2.51, "Zn–Ga": 2.51, "La–Ga": 3.29}, "neighbours": {"La": "8 Ga at 3.29 Å, 4 Cu at 3.35 Å and 4 Zn at 3.35 Å", "Cu": "4 Ga at 2.51 Å, 4 Zn at 3.03 Å and 4 La at 3.35 Å [distorted cuboctahedron]", "Zn": "4 Ga at 2.51 Å, 4 Cu at 3.03 Å and 4 La at 3.35 Å [distorted cuboctahedron]", "Ga": "2 Cu at 2.51 Å, 2 Zn at 2.51 Å, 1 Ga at 2.53 Å and 4 La at 3.29 Å"}, "lowest_mixture_of_other_formulas": [{"formula": "LaGa2", "space_group": "P6/mmm", "share_of_atoms": 0.4, "formation_energy_eV_per_atom": -0.819, "structure_is_from": "the Materials Project"}, {"formula": "LaZn2Ga2", "space_group": "I4/mmm", "share_of_atoms": 0.333, "formation_energy_eV_per_atom": -0.59, "structure_is_from": "Alexandria"}, {"formula": "Cu3Zn", "space_group": "I4/mmm", "share_of_atoms": 0.267, "formation_energy_eV_per_atom": -0.076, "structure_is_by_analogy": true}], "energy_above_that_mixture_meV_per_atom": 7}, "notes_on_the_results": {"notes": ["No lower state came from starting with parallel or opposed spins."]}, "run_times": {"relaxation_and_ground_state": ["The learned potential PET-MAD, first guess at the structure, which DFT may not use (5 atoms): 12 s on 4 vCPUs (Intel Xeon).", "r²SCAN single point, 11 runs: from 7 s (5 atoms, 392 k-points, light settings) to 35 s (10 atoms, 216 k-points, spin-polarised, light settings) on 4 vCPUs (AMD EPYC), summing to 2.5 min.", "r²SCAN single point (10 atoms, 256 k-points, spin-polarised, light settings): 16 s on 16 vCPUs (AMD EPYC).", "r²SCAN relaxation, 2 runs (5 atoms): 14 s (400 k-points, 5 steps) and 23 s (972 k-points, 4 steps) on 4 vCPUs (AMD EPYC).", "r²SCAN single point with band energies (5 atoms, 512 k-points, bands at 199 k-points): 19 s on 4 vCPUs (AMD EPYC).", "Together these used 19 vCPU-minutes."]}}